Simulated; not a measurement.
{"material": "GdSi on c-BN(110)", "family": "contacts to nitride semiconductors", "design": {"semiconductor": "c-BN", "face": "(110)", "contact": "GdSi"}, "name": "GdSi on c-BN(110)", "semiconductor": "c-BN", "semiconductor_face": "(110)", "contact": "GdSi", "contact_structure": "FeB type", "contact_space_group": "Pnma", "spin": "none, so any magnetic order is left out", "terminating_element": null, "segregated_element": null, "method": "Periodic cells of alternating semiconductor and contact, each with two interfaces and its own orientation of the contact, which takes the strain. The learned potential PET-MAD chose each cell's endings and arrangement. Our DFT code then relaxed all but the semiconductor's middle in r²SCAN (PAW, 480 eV). A barrier joins r²SCAN's Fermi level to the bulk's HSE06 band edges through the electrostatic potential in that middle, with spin–orbit coupling in the valence edge. It and the interface energy are means of the cell's two interfaces. The interface energy is against the bulk semiconductor and the strained contact, whose strain energy is the learned potential's, at the chemical potentials given, which are in the middle of any range that is left free, and against the pure element for any added atoms. That with no reservoir has each cell at the potentials that favour it least, of those that the two crystals allow. A relaxation has settled once its forces are under 0.12 eV/Å and the next step promises under 0.03 eV, or once they are under 0.35 eV/Å and two steps have gained under 0.03 eV.", "check_against_measurements": {"summary": "This method failed its comparison with measurements on such contacts. Against published electron barriers of 13 contacts on GaN and AlN, it was 1.16 eV off (root mean square), though studies of n-type and p-type layers differ by more than that among themselves. Within one study, the difference between two contacts was 1.00 eV off, which is worse than the 0.42 eV of predicting none. AlGaN₂, BN, most compounds and interface energies are unchecked. That comparison came before the search was made to favour stoichiometric faces, and a rerun of most of its cases was still worse than predicting none. The calculated gaps of GaN and AlN are 3.15 and 5.61 eV, against a measured 3.43 (Liu et al., MRS Proceedings) and 6.02 (Physical Review B 82, 075208, 2010). So these values are this method's, and aren't known to be a real contact's.", "properties": {}}, "known_limit": "Where our DFT code holds a lanthanide's 4f shell in the core, it uses pslibrary's PAW files with an added f projector. That projector was set by agreement with VASP, so a repeat in VASP isn't wholly independent.", "notes": ["with one cell, the barrier is that of the arrangement found, and another search could give a different one", "the 4f electrons of Gd are held in the core, as for a trivalent atom", "every interface is clean and at 0 K; the search lets the outer 3 to 4 Å of each crystal mix, which for a reactive metal can take up most or all of the contact, as that may be only 11 Å thick", "the search is short and can miss the lowest arrangement, and the barriers have no image lowering or band bending", "the k-mesh is shifted to leave out the zone's centre, so states at a band's very edge aren't sampled; a negative barrier means that the Fermi level lies in the band, and its size is rough", "VASP supplied the band edges' small steps from the k-mesh to the true extrema, and the spin–orbit shift", "the learned potential was given Y in place of Gd", "in choosing the cells, any more or less N than a stoichiometric face has was priced at whichever end of the semiconductor's range of chemical potentials favours it least"], "electron_barrier_eV": 2.2, "hole_barrier_eV": 3.58, "hse06_band_gap_eV": 5.78, "interface_energy_J_per_m2": 3.14, "interface_energy_with_no_reservoir_J_per_m2": 3.85, "values_are": "means over the cells", "cells_without_a_result": 0, "barrier_standard_error_eV": 0.27, "barrier_standard_error_is": "from the 0.27 eV by which such a contact's cells usually scatter", "chemical_potentials_against_the_elements_eV": {"B": -1.32, "N": -1.32, "Gd": -0.91, "Si": -0.91}, "cells": [{"contact_face": "(001)", "contact_strains_percent": [-4.2, -6.4], "area_angstrom2": 55.4, "formula": "B84Gd20N85Si16", "electron_barrier_eV": 2.2, "hole_barrier_eV": 3.58, "interface_energy_J_per_m2": 3.14, "k_mesh": [4, 4, 1], "largest_force_eV_per_angstrom": 0.151, "relaxation_settled": true, "thickest_mixed_layer_angstrom": 0.7, "contact_atoms": 36, "contact_atoms_over_3.6_angstrom_from_the_semiconductors": 27, "structure_from_the_learned_potential": {"lattice_angstrom": [[0.0, 7.227, 0.0], [-7.665, 0.0, 0.0], [-2.48, 1.725, 33.491]], "species": ["Si", "Si", "Gd", "Gd", "Si", "Si", "Gd", "Gd", "Gd", "Gd", "N", "N", "N", "N", "N", "N", "B", "B", "B", "B", "B", "B", "N", "N", "N", "N", "B", "B", "N", "B", "N", "B", "B", "B", "N", "N", "N", "N", "N", "N", "B", "B", "B", "B", "B", "B", "N", "N", "N", "N", "B", "N", "B", "B", "B", "N", "B", "B", "N", "N", "N", "N", "N", "N", "B", "B", "B", "B", "B", "B", "N", "N", "N", "N", "N", "N", "B", "B", "B", "B", "B", "B", "N", "N", "N", "N", "N", "N", "B", "B", "B", "B", "B", "B", "N", "N", "N", "N", "N", "N", "B", "B", "B", "B", "B", "B", "N", "N", "N", "N", "N", "N", "B", "B", "B", "B", "B", "B", "N", "N", "N", "N", "N", "N", "B", "B", "B", "B", "B", "B", "B", "B", "N", "N", "B", "B", "B", "B", "N", "N", "N", "N", "B", "B", "B", "B", "B", "B", "N", "N", "N", "N", "N", "N", "B", "B", "N", "B", "N", "B", "B", "N", "B", "N", "N", "N", "B", "B", "B", "B", "B", "B", "N", "N", "N", "N", "N", "N", "Gd", "Gd", "N", "Gd", "Gd", "Si", "Si", "Gd", "Si", "Gd", "Si", "Si", "Si", "Gd", "Gd", "Gd", "Gd", "Si", "Si", "Si", "Si", "Gd", "Gd", "Gd", "Gd", "Si", "Si"], "cartesian_positions_angstrom": [[-1.293, 1.395, -13.142], [-1.292, 5.009, -13.143], [-3.532, 6.815, -13.102], [-3.533, 3.202, -13.101], [-0.736, 6.814, -11.717], [-0.737, 3.199, -11.717], [-6.184, 1.373, -11.536], [-6.185, 4.986, -11.535], [-2.554, 1.408, -10.273], [-2.551, 5.022, -10.273], [-6.384, 4.426, -8.377], [-6.389, 0.814, -8.38], [-3.832, 0.821, -8.305], [-3.829, 4.431, -8.308], [-1.287, 0.83, -8.296], [-1.281, 4.445, -8.295], [-2.555, 0.042, -8.115], [-2.55, 3.657, -8.114], [-0.001, 0.167, -8.085], [-5.114, 3.76, -8.09], [0.003, 3.776, -8.088], [-5.118, 0.151, -8.091], [-0.003, 6.29, -7.072], [-0.004, 2.673, -7.074], [-5.114, 2.667, -7.067], [-5.11, 6.283, -7.069], [-6.392, 5.412, -7.055], [-6.393, 1.795, -7.054], [-2.559, 6.252, -7.022], [-3.83, 1.777, -7.017], [-2.558, 2.642, -7.019], [-1.285, 1.778, -7.016], [-1.283, 5.394, -7.015], [-3.831, 5.389, -7.023], [-6.388, 4.502, -5.763], [-6.386, 0.883, -5.765], [-3.84, 0.882, -5.746], [-1.279, 0.88, -5.745], [-3.842, 4.496, -5.752], [-1.276, 4.495, -5.744], [-5.114, 3.605, -5.716], [-0.001, -0.006, -5.715], [0.001, 3.606, -5.719], [-5.11, -0.01, -5.715], [-2.559, -0.02, -5.716], [-2.559, 3.598, -5.713], [-5.112, 2.696, -4.479], [-7.667, 6.311, -4.477], [-5.113, 6.311, -4.478], [-7.664, 2.698, -4.479], [-6.389, 5.417, -4.461], [-2.559, 2.7, -4.471], [-6.388, 1.8, -4.465], [-1.281, 1.799, -4.454], [-3.833, 5.412, -4.457], [-2.556, 6.311, -4.472], [-3.831, 1.797, -4.453], [-1.278, 5.411, -4.452], [-1.278, 4.517, -3.194], [-1.278, 0.903, -3.194], [-6.387, 4.517, -3.194], [-6.387, 0.903, -3.194], [-3.832, 4.517, -3.194], [-3.832, 0.903, -3.194], [0.0, 0.0, -3.194], [0.0, 3.613, -3.194], [-5.11, 0.0, -3.194], [-5.11, 3.613, -3.194], [-2.555, 0.0, -3.194], [-2.555, 3.613, -3.194], [0.0, 6.323, -1.916], [0.0, 2.71, -1.916], [-5.11, 6.323, -1.916], [-5.11, 2.71, -1.916], [-2.555, 6.323, -1.916], [-2.555, 2.71, -1.916], [-6.387, 1.807, -1.916], [-6.387, 5.42, -1.916], [-3.832, 1.807, -1.916], [-3.832, 5.42, -1.916], [-1.278, 1.807, -1.916], [-1.278, 5.42, -1.916], [-6.387, 0.903, -0.639], [-6.387, 4.517, -0.639], [-3.832, 0.903, -0.639], [-3.832, 4.517, -0.639], [-1.278, 0.903, -0.639], [-1.278, 4.517, -0.639], [-5.11, 3.613, -0.639], [-5.11, 7.227, -0.639], [-2.555, 3.613, -0.639], [-2.555, 7.227, -0.639], [0.0, 3.613, -0.639], [0.0, 7.227, -0.639], [-5.11, 2.71, 0.639], [-5.11, 6.323, 0.639], [-2.555, 2.71, 0.639], [-2.555, 6.323, 0.639], [-7.665, 2.71, 0.639], [-7.665, 6.323, 0.639], [-3.832, 5.42, 0.639], [-3.832, 1.807, 0.639], [-1.278, 5.42, 0.639], [-1.278, 1.807, 0.639], [-6.387, 5.42, 0.639], [-6.387, 1.807, 0.639], [-3.832, 4.517, 1.916], [-3.832, 0.903, 1.916], [-1.278, 4.517, 1.916], [-1.278, 0.903, 1.916], [-6.387, 4.517, 1.916], [-6.387, 0.903, 1.916], [-2.555, 0.0, 1.916], [-2.555, 3.613, 1.916], [0.0, 0.0, 1.916], [0.0, 3.613, 1.916], [-5.11, 0.0, 1.916], [-5.11, 3.613, 1.916], [-2.555, 6.323, 3.194], [-2.555, 2.71, 3.194], [0.0, 6.323, 3.194], [0.0, 2.71, 3.194], [-5.11, 6.323, 3.194], [-5.11, 2.71, 3.194], [-1.278, 1.807, 3.194], [-1.278, 5.42, 3.194], [-6.387, 1.807, 3.194], [-6.387, 5.42, 3.194], [-3.832, 1.807, 3.194], [-3.832, 5.42, 3.194], [-2.553, 3.608, 4.448], [-2.556, -0.012, 4.456], [-1.277, 0.887, 4.472], [-1.277, 4.503, 4.472], [-7.659, 3.61, 4.454], [0.003, -0.013, 4.455], [-5.103, 3.618, 4.464], [-5.106, -0.003, 4.461], [-3.831, 0.895, 4.48], [-6.383, 4.509, 4.481], [-3.824, 4.513, 4.481], [-6.385, 0.889, 4.482], [-1.278, 1.794, 5.698], [-3.836, 1.806, 5.714], [-1.277, 5.408, 5.715], [-3.836, 5.418, 5.72], [-6.388, 5.417, 5.718], [-6.386, 1.8, 5.719], [-2.562, 6.299, 5.739], [-2.557, 2.691, 5.734], [0.002, 2.689, 5.746], [0.005, 6.3, 5.744], [-5.114, 6.308, 5.769], [-5.115, 2.704, 5.773], [-2.554, 3.602, 6.994], [-0.008, 3.605, 7.003], [-1.28, 4.456, 7.004], [-2.551, 7.186, 7.014], [-1.282, 0.843, 7.015], [-0.005, 7.196, 7.021], [-5.109, 0.003, 7.042], [-3.834, 0.86, 7.052], [-5.111, 3.617, 7.059], [-6.39, 4.482, 7.084], [-6.385, 0.868, 7.076], [-3.834, 4.476, 7.078], [-1.272, 1.91, 8.016], [-3.841, 1.94, 8.073], [-3.825, 5.579, 8.087], [-6.398, 1.958, 8.097], [-6.397, 5.596, 8.098], [-1.271, 5.431, 8.163], [-2.559, 6.263, 8.281], [-2.548, 2.606, 8.288], [-0.005, 6.275, 8.292], [-0.022, 2.632, 8.306], [-5.113, 2.618, 8.393], [-5.104, 6.238, 8.381], [-1.402, 3.329, 10.269], [-1.359, 6.619, 10.309], [-3.207, 4.869, 10.998], [-4.765, 6.595, 11.145], [-4.79, 3.201, 11.139], [-7.094, 1.308, 11.609], [-7.051, 4.93, 11.682], [-2.209, 1.316, 13.07], [-7.637, 3.11, 13.056], [-2.239, 4.929, 13.075], [-7.628, 6.748, 13.079], [-3.823, 6.727, 14.584], [-3.819, 3.127, 14.593], [-5.999, 4.925, 14.604], [-5.978, 1.319, 14.556], [-1.009, 6.737, 15.921], [-1.01, 3.112, 15.918], [-3.213, 4.928, 16.034], [-3.218, 1.311, 16.012], [-7.055, 4.925, 17.456], [-7.052, 1.313, 17.453], [-4.857, 6.734, 17.536], [-4.856, 3.118, 17.536], [-2.146, 4.926, 18.846], [-2.148, 1.313, 18.84], [0.013, 6.733, 18.913], [0.013, 3.119, 18.914]]}, "structure_relaxed_in_r2scan": {"lattice_angstrom": [[0.0, 7.227, 0.0], [-7.665, 0.0, 0.0], [-2.425, 1.771, 33.729]], "species": ["Si", "Si", "Gd", "Gd", "Si", "Si", "Gd", "Gd", "Gd", "Gd", "N", "N", "N", "N", "N", "N", "B", "B", "B", "B", "B", "B", "N", "N", "N", "N", "B", "B", "N", "B", "N", "B", "B", "B", "N", "N", "N", "N", "N", "N", "B", "B", "B", "B", "B", "B", "N", "N", "N", "N", "B", "N", "B", "B", "B", "N", "B", "B", "N", "N", "N", "N", "N", "N", "B", "B", "B", "B", "B", "B", "N", "N", "N", "N", "N", "N", "B", "B", "B", "B", "B", "B", "N", "N", "N", "N", "N", "N", "B", "B", "B", "B", "B", "B", "N", "N", "N", "N", "N", "N", "B", "B", "B", "B", "B", "B", "N", "N", "N", "N", "N", "N", "B", "B", "B", "B", "B", "B", "N", "N", "N", "N", "N", "N", "B", "B", "B", "B", "B", "B", "B", "B", "N", "N", "B", "B", "B", "B", "N", "N", "N", "N", "B", "B", "B", "B", "B", "B", "N", "N", "N", "N", "N", "N", "B", "B", "N", "B", "N", "B", "B", "N", "B", "N", "N", "N", "B", "B", "B", "B", "B", "B", "N", "N", "N", "N", "N", "N", "Gd", "Gd", "N", "Gd", "Gd", "Si", "Si", "Gd", "Si", "Gd", "Si", "Si", "Si", "Gd", "Gd", "Gd", "Gd", "Si", "Si", "Si", "Si", "Gd", "Gd", "Gd", "Gd", "Si", "Si"], "cartesian_positions_angstrom": [[-1.364, 1.457, -13.115], [-1.366, 5.073, -13.116], [-3.652, 6.885, -13.058], [-3.65, 3.27, -13.069], [-0.727, 6.871, -11.717], [-0.727, 3.259, -11.719], [-6.331, 1.404, -10.876], [-6.332, 5.02, -10.872], [-2.605, 1.5, -10.234], [-2.606, 5.111, -10.234], [-6.391, 4.47, -8.369], [-6.39, 0.856, -8.369], [-3.838, 0.867, -8.262], [-3.839, 4.48, -8.263], [-1.274, 0.873, -8.255], [-1.274, 4.486, -8.256], [-2.543, -0.011, -8.268], [-2.544, 3.601, -8.268], [-0.019, 0.19, -8.097], [-5.095, 3.784, -8.118], [-0.019, 3.804, -8.096], [-5.094, 0.171, -8.119], [0.004, 6.324, -7.052], [0.004, 2.711, -7.052], [-5.114, 2.706, -7.054], [-5.114, 6.319, -7.054], [-6.387, 5.451, -7.061], [-6.387, 1.838, -7.062], [-2.556, 6.294, -7.017], [-3.819, 1.804, -7.048], [-2.555, 2.681, -7.017], [-1.292, 1.807, -7.046], [-1.292, 5.42, -7.047], [-3.819, 5.416, -7.049], [-6.387, 4.529, -5.76], [-6.388, 0.916, -5.761], [-3.836, 0.901, -5.741], [-1.274, 0.904, -5.737], [-3.836, 4.515, -5.74], [-1.275, 4.517, -5.738], [-5.108, 3.626, -5.734], [-0.003, 0.015, -5.731], [-0.003, 3.629, -5.731], [-5.108, 0.013, -5.734], [-2.554, -0.007, -5.749], [-2.555, 3.606, -5.749], [-5.112, 2.709, -4.474], [-7.663, 6.324, -4.474], [-5.112, 6.323, -4.474], [-7.663, 2.711, -4.474], [-6.388, 5.424, -4.473], [-2.555, 2.707, -4.467], [-6.388, 1.811, -4.473], [-1.281, 1.803, -4.47], [-3.829, 5.417, -4.471], [-2.555, 6.321, -4.467], [-3.829, 1.803, -4.472], [-1.281, 5.417, -4.47], [-1.278, 4.517, -3.194], [-1.278, 0.903, -3.194], [-6.387, 4.517, -3.194], [-6.387, 0.903, -3.194], [-3.832, 4.517, -3.194], [-3.832, 0.903, -3.194], [0.0, 0.0, -3.194], [0.0, 3.613, -3.194], [-5.11, 0.0, -3.194], [-5.11, 3.613, -3.194], [-2.555, 0.0, -3.194], [-2.555, 3.613, -3.194], [0.0, 6.323, -1.916], [0.0, 2.71, -1.916], [-5.11, 6.323, -1.916], [-5.11, 2.71, -1.916], [-2.555, 6.323, -1.916], [-2.555, 2.71, -1.916], [-6.387, 1.807, -1.916], [-6.387, 5.42, -1.916], [-3.832, 1.807, -1.916], [-3.832, 5.42, -1.916], [-1.278, 1.807, -1.916], [-1.278, 5.42, -1.916], [-6.387, 0.903, -0.639], [-6.387, 4.517, -0.639], [-3.832, 0.903, -0.639], [-3.832, 4.517, -0.639], [-1.278, 0.903, -0.639], [-1.278, 4.517, -0.639], [-5.11, 3.613, -0.639], [-5.11, 7.227, -0.639], [-2.555, 3.613, -0.639], [-2.555, 7.227, -0.639], [0.0, 3.613, -0.639], [0.0, 7.227, -0.639], [-5.11, 2.71, 0.639], [-5.11, 6.323, 0.639], [-2.555, 2.71, 0.639], [-2.555, 6.323, 0.639], [-7.665, 2.71, 0.639], [-7.665, 6.323, 0.639], [-3.832, 5.42, 0.639], [-3.832, 1.807, 0.639], [-1.278, 5.42, 0.639], [-1.278, 1.807, 0.639], [-6.387, 5.42, 0.639], [-6.387, 1.807, 0.639], [-3.832, 4.517, 1.916], [-3.832, 0.903, 1.916], [-1.278, 4.517, 1.916], [-1.278, 0.903, 1.916], [-6.387, 4.517, 1.916], [-6.387, 0.903, 1.916], [-2.555, 0.0, 1.916], [-2.555, 3.613, 1.916], [0.0, 0.0, 1.916], [0.0, 3.613, 1.916], [-5.11, 0.0, 1.916], [-5.11, 3.613, 1.916], [-2.555, 6.323, 3.194], [-2.555, 2.71, 3.194], [0.0, 6.323, 3.194], [0.0, 2.71, 3.194], [-5.11, 6.323, 3.194], [-5.11, 2.71, 3.194], [-1.278, 1.807, 3.194], [-1.278, 5.42, 3.194], [-6.387, 1.807, 3.194], [-6.387, 5.42, 3.194], [-3.832, 1.807, 3.194], [-3.832, 5.42, 3.194], [-2.551, 3.608, 4.472], [-2.55, -0.004, 4.471], [-1.277, 0.901, 4.468], [-1.277, 4.512, 4.466], [-7.668, 3.608, 4.473], [-0.005, -0.004, 4.472], [-5.11, 3.614, 4.475], [-5.109, 0.002, 4.474], [-3.834, 0.902, 4.473], [-6.385, 4.515, 4.472], [-3.835, 4.514, 4.471], [-6.385, 0.9, 4.471], [-1.278, 1.797, 5.753], [-3.828, 1.817, 5.733], [-1.278, 5.412, 5.747], [-3.829, 5.43, 5.728], [-6.391, 5.431, 5.73], [-6.391, 1.818, 5.729], [-2.559, 6.321, 5.74], [-2.557, 2.707, 5.742], [0.003, 2.706, 5.742], [0.004, 6.322, 5.739], [-5.11, 6.331, 5.76], [-5.11, 2.717, 5.76], [-2.539, 3.61, 7.048], [-0.016, 3.61, 7.053], [-1.276, 4.489, 7.018], [-2.54, 7.226, 7.049], [-1.279, 0.877, 7.025], [-0.015, 7.23, 7.048], [-5.111, 0.034, 7.058], [-3.839, 0.902, 7.053], [-5.111, 3.644, 7.057], [-6.385, 4.517, 7.058], [-6.384, 0.909, 7.056], [-3.835, 4.512, 7.051], [-1.275, 1.796, 8.287], [-3.818, 1.979, 8.115], [-3.812, 5.599, 8.089], [-6.41, 2.004, 8.099], [-6.407, 5.612, 8.094], [-1.264, 5.403, 8.273], [-2.562, 6.29, 8.262], [-2.566, 2.68, 8.264], [0.006, 6.299, 8.256], [-0.002, 2.678, 8.273], [-5.113, 2.67, 8.364], [-5.106, 6.273, 8.357], [-1.377, 3.367, 10.248], [-1.305, 6.865, 10.254], [-3.34, 4.931, 10.984], [-4.83, 6.669, 10.841], [-4.877, 3.27, 10.824], [-7.019, 1.412, 11.726], [-7.054, 5.04, 11.724], [-2.258, 1.432, 13.114], [-7.66, 3.231, 13.12], [-2.304, 5.045, 13.039], [-7.659, 6.854, 13.135], [-3.738, 6.837, 14.792], [-3.741, 3.239, 14.8], [-5.931, 5.038, 14.653], [-5.918, 1.426, 14.62], [-0.933, 6.851, 16.016], [-0.932, 3.222, 16.016], [-3.136, 5.039, 16.196], [-3.138, 1.424, 16.182], [-6.984, 5.037, 17.56], [-6.985, 1.424, 17.552], [-4.771, 6.841, 17.744], [-4.771, 3.233, 17.744], [-2.082, 5.034, 19.086], [-2.087, 1.421, 19.073], [0.116, 6.848, 18.984], [0.116, 3.225, 18.984]]}}], "notes_on_the_results": {"notes": ["the search could add or remove atoms at the chemical potentials given, as if from a reservoir, and the interface energy includes what that gained; had the two crystals been their only source, with pure elements left over, the same cells would give 3.85 J/m², or less if those elements reacted in turn"]}, "run_times": ["structure search with the learned potential PET-MAD (205 atoms): 752 s on 16 vCPUs (Intel Xeon).", "r²SCAN relaxation in our DFT code (205 atoms): 1,119 s on 16 vCPUs (AMD EPYC).", "r²SCAN single point in our DFT code (205 atoms): 517 s on 16 vCPUs (AMD EPYC)."]}